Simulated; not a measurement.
{"formula": "VNi2Zn", "space_group": "P4/mmm", "property": "relaxed structure and formation energy", "method": {"name": "r²SCAN", "program": "dft", "known_error": "On alloys and other crystals with few anions or none in our tests, it missed measured formation enthalpies by 0.05 eV per atom and volumes by 1.5% on average. Its competing phases and elements may have used any of our builds. Put on one zero, their energies agreed within 0.13 meV per atom in nine of ten, but about one magnetic run in fifty ended in another state."}, "notes": ["A learned potential took the relaxation's first steps, and DFT finished it. No distortion of lower symmetry was looked for, except any that an order of spins or orbitals brings, so the crystal may be unstable against one.", "The hull is built from a list of measured and predicted phases of these elements, in the same method. Most of those were relaxed by a learned potential and then loosely by DFT, which in a few left the potential's cell as it was.", "In our tests the cohesive energies of 22 transition metals missed by 0.4 eV per atom on average, and a compound carries its elements' errors in proportion.", "The states at the Fermi level are averaged over about 0.1 eV.", "The formation energy is relative to bcc V, ferromagnetic fcc Ni and hcp Zn."], "caution": "Some of these results are doubtful; see the notes after them.", "values": {"formation_energy_eV_per_atom": -0.224, "energy_above_hull_meV_per_atom": 5, "cohesive_energy_eV_per_atom": 4.09, "band_gap_eV": 0.0, "states_at_fermi_level_per_eV_per_atom": 0.59, "unenhanced_sommerfeld_coefficient_mJ_per_K2_per_mol_of_atoms": 1.39, "density_g_per_cm3": 8.38, "volume_Å3_per_atom": 11.58, "magnetic_order": "none", "dimensions_of_bonding": 3, "is_polar": false, "nearest_neighbours_Å": {"Ni–Zn": 2.52, "V–Ni": 2.53}, "neighbours": {"V": "8 Ni at 2.53 Å and 4 V at 2.57 Å [cuboctahedron]", "Ni": "4 Zn at 2.52 Å, 4 V at 2.53 Å and 4 Ni at 2.57 Å [cuboctahedron]", "Zn": "8 Ni at 2.52 Å and 4 Zn at 2.57 Å [cuboctahedron]"}, "shortest_distances_of_other_pairs_Å": {"V–Zn": 3.51}, "lowest_mixture_of_other_formulas": [{"formula": "NiZn", "space_group": "P4/mmm", "share_of_atoms": 0.5, "formation_energy_eV_per_atom": -0.254, "structure_is_from": "the Materials Project"}, {"formula": "V3Ni2", "space_group": "P2/m", "share_of_atoms": 0.312, "formation_energy_eV_per_atom": -0.192, "structure_is_from": "the Materials Project"}, {"formula": "VNi2", "space_group": "Immm", "share_of_atoms": 0.188, "formation_energy_eV_per_atom": -0.226, "structure_is_from": "the Materials Project"}], "energy_above_that_mixture_meV_per_atom": 5}, "structure": {"cell": {"a": 2.568, "c": 7.027}, "sites": [["V", "1a", 0, 0, 0], ["Ni", "2h", 0.5, 0.5, 0.2513], ["Zn", "1b", 0, 0, 0.5]], "relaxed_in": "r²SCAN", "before_relaxation": {"source": "a calculated one from the Alexandria database", "space_group": "P4/mmm", "cell": {"a": 2.593, "c": 7.143}, "sites": [["V", "1a", 0, 0, 0], ["Ni", "2h", 0.5, 0.5, 0.2493], ["Zn", "1b", 0, 0, 0.5]]}}, "notes_on_the_results": {"notes": ["Learned potentials relaxed some other structures of this formula and put them higher, and DFT didn't calculate them, so one may still be lower. The nearest is in space group Fm-3m, and is estimated to lie about 50 meV per atom higher.", "The relaxed crystal is itself among the listed phases, one from Alexandria.", "No lower state came from starting with parallel or opposed spins."]}, "run_times": {"relaxation_and_ground_state": ["The learned potential PET-OMat, first guess at the structure, which DFT may not use (4 atoms): 13 s on 4 vCPUs (AMD EPYC).", "r²SCAN single point, 12 runs: from 4 s (4 atoms, 196 k-points, spin-polarised) to 12 s (8 atoms, 400 k-points, spin-polarised, light settings) on 4 vCPUs (AMD EPYC), summing to 81 s.", "r²SCAN relaxation (4 atoms, 768 k-points, 6 steps): 8 s on 4 vCPUs (AMD EPYC).", "r²SCAN relaxation (4 atoms, 4,536 k-points, 8 steps): 14 s on 16 vCPUs (Intel Xeon).", "r²SCAN single point with band energies (4 atoms, 968 k-points, bands at 403 k-points): 10 s on 4 vCPUs (AMD EPYC).", "Together these used 11 vCPU-minutes."]}}